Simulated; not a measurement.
{"material": "amorphous HfAl₂O₅", "defect": "Cd in place of Hf", "method": "These results are calculated by density functional theory, in the hybrid HSE06 unless a key names another functional. The film is modelled by 6 periodic cells, with no surface, which were chosen from 8 for a low energy and a wide gap. First the learned potential PET-MAD-S 1.6 quenched them from the melt at about 70 K/ps, with springs to keep hot anions from pairing. r²SCAN then aged each by keeping whichever of over 100 local disturbances lowered it, and r²SCAN+rVV10 relaxed it to zero stress. Plain r²SCAN then relaxed its atoms once more. Each site is a random Hf atom of a cell. The film only relaxes about the defect, and isn't melted or annealed with it, so an impurity that was there during growth may be bonded otherwise. Our plane-wave PAW DFT code relaxed each charge at fixed volume and spin, first in r²SCAN (500 eV) from distorted starts and from the neighbouring charges' structures, and then in HSE06 (450 eV) from the best of those, at the k-point (¼, ¼, ¼), with Γ too for the band edges. Spin–orbit coupling and zero-point motion are left out. Charged cells have Kumagai and Oba's correction, and vertical levels that of Gake et al., both in our own code, with the film's dielectric constants from perturbation theory in r²SCAN, at Γ in one to three of its cells.", "known_error": "In our tests, mostly on vacancies, H and main-group guests in oxides and nitrides, a site's thermodynamic level in HSE06 moved by 0.05 eV in VASP at the same structures (root mean square), by 0.2 in a cell four times as large, and by 0.2 with 60% more starts, which moved a mean of six sites by 0.1. Most hardly moved, and a few by 1 eV or more. Those starts moved HSE06's vertical levels by 0.4 eV, and formation energies in both HSE06 and r²SCAN by 0.2, apart from two sites in Si₃N₄. Where we compared them, HSE06's gaps of such cells lay from about 1.5 eV under measured ones (SiO₂ and AlN) to about 1 over (Nb₂O₅), so whether a level near an edge is in a real film's gap isn't settled.", "check_against_measurements": "In HSE06, eleven vertical levels in amorphous oxides were 0.9 eV from measured absorption, photoemission and detrapping energies (root mean square), which misses our bar of 0.6, though an absorption also has the attraction that these leave out. The error in a change was 1.2 eV, against 2.1 for predicting none. HSE06's thermodynamic levels in two silicate glasses failed against redox potentials in melts: under 80% of pairs were in order, and changes were worse than predicting none. A melt compensates each charge and these cells don't, and the errors follow the defect's charge, by about 1 eV for each unit.", "definitions": "A level is the Fermi level at which two relaxed charges are equal in energy, whatever barrier lies between them. A vertical level keeps the atoms of its first charge, and has no attraction between electron and hole. Each method's edges are its own highest filled and lowest empty levels of the same cell with nothing added. They can be tail states, and they and the film's own traps can lie on the miscoordinated atoms that a fast quench leaves. U is the level at which a charge gains an electron less that at which it loses one. It is given only at sites where every carrier is on or beside the defect, and the spin on the Cd changes in both steps with no bond between anions made or broken, so its mean needn't be the difference of the mean levels. A carrier counts as spread if under about half of it lies in a sphere of 15 atoms' volume. So small a cell can't hold a shallow, hydrogen-like state. A state with no unpaired electron is spin-restricted. Each method has its own state of each charge, which is the lowest that it found, except that one with a spread carrier has to be 0.7 eV lower to count, and one with a carrier trapped elsewhere 0.5 eV. Charges that weren't tried can be lower, as the film itself can trap further carriers. A bond is any contact within 0.45 Å of the covalent radii's sum that no third atom bridges at over 80°. Formation energies have the Fermi level at the method's own valence edge, and exchange atoms with hcp Cd and hcp Hf. They leave out what the glass itself gained, where undoing the defect shows a gain. If the Cd held all the change, its formal valence would be the charge plus 4. An atom's spin or share is that in its Voronoi cell.", "charges_tried": ["0", "−1", "−2"], "site": "5 of 6", "place_angstrom": [6.52, 7.05, 4.59], "bonds_of_the_Hf_that_was_there_in_r2scan": "O at 1.90, O at 2.07, O at 2.07, O at 2.08, O at 2.17, O at 2.22 Å", "the_host_cells_atoms_by_number_of_bonds_in_r2scan": {"Al": {"4": 15, "5": 12, "6": 1}, "Hf": {"5": 1, "6": 10, "7": 3}, "O": {"2": 6, "3": 56, "4": 8}}, "structure_before_relaxing_made_from_the_r2scan_host": {"lattice_angstrom": [[10.618, 0.159, -0.004], [0.159, 11.308, 0.23], [-0.005, 0.229, 10.898]], "positions_angstrom": {"Al1": [0.99, 9.96, 5.15], "Al2": [2.52, 11.26, 3.13], "Al3": [4.6, 9.72, 4.42], "Al4": [9.24, 10.96, 9.61], "Al5": [4.25, 2.27, 3.97], "Al6": [3.45, 5.4, 7.94], "Al7": [0.37, 10.29, 1.71], "Al8": [7.95, 9.86, 1.03], "Al9": [1.33, 5.86, 6.26], "Al10": [2.02, 4.98, 10.68], "Al11": [8.77, 0.58, 6.3], "Al12": [4.76, 6.37, 10.6], "Al13": [8.96, 1.45, 0.62], "Al14": [5.3, 5.09, 2.77], "Al15": [1.32, 0.73, 10.4], "Al16": [6.18, 1.04, 2.01], "Al17": [0.28, 8.64, 10.12], "Al18": [4.34, 3.21, 1.13], "Al19": [1.11, 1.17, 5.49], "Al20": [1.08, 3.37, 8.15], "Al21": [9.32, 8.65, 3.55], "Al22": [3.36, 9.65, 9.55], "Al23": [10.14, 5.83, 8.77], "Al24": [3.46, 7.29, 4.1], "Al25": [6.49, 0.38, 4.96], "Al26": [2.28, 7.64, 0.85], "Al27": [2.99, 8.5, 6.92], "Al28": [2.62, 1.19, 8.22], "Hf29": [7.99, 7.47, 10.2], "Hf30": [9.93, 8.75, 7.07], "Hf31": [6.82, 5.94, 7.63], "Hf32": [9.13, 1.92, 3.62], "Hf33": [6.51, 9.34, 7.4], "Hf34": [1.32, 2.82, 2.35], "Hf35": [5.72, 0.67, 9.84], "Hf36": [5.57, 2.73, 7.17], "Hf37": [8.48, 2.88, 8.6], "Hf38": [5.12, 9.12, 1.51], "Hf39": [1.18, 5.87, 3.1], "Hf40": [9.1, 4.32, 5.71], "Hf41": [8.8, 5.41, 2.33], "O42": [9.84, 7.03, 2.91], "O43": [-0.4, 8.75, 5.03], "O44": [10.76, 5.18, 5.09], "O45": [4.16, 9.29, 8.01], "O46": [4.97, 4.94, 0.99], "O47": [6.89, 5.74, 3.03], "O48": [3.45, 5.52, 9.72], "O49": [10.42, 11.64, 10.9], "O50": [6.49, 10.65, 1.79], "O51": [8.18, 5.79, 0.59], "O52": [8.33, 10.14, 6.82], "O53": [2.52, 7.51, 2.63], "O54": [5.89, 7.5, 6.52], "O55": [1.64, 2.17, 9.41], "O56": [6.76, 1.24, 6.45], "O57": [10.59, 6.75, 7.27], "O58": [5.05, 4.78, 7.62], "O59": [10.23, 1.65, 1.87], "O60": [4.64, 5.96, 4.13], "O61": [2.31, 4.28, 3.22], "O62": [3.49, 8.68, 5.24], "O63": [6.07, 6.77, 9.51], "O64": [2.81, 6.82, 7.22], "O65": [4.97, 3.37, 2.82], "O66": [10.62, 11.42, 5.97], "O67": [7.7, 8.43, 4.06], "O68": [5.77, 10.23, 5.6], "O69": [8.99, 0.97, 8.14], "O70": [7.84, 5.96, 5.76], "O71": [7.95, 7.96, 8.06], "O72": [8.13, 0.37, 4.42], "O73": [9.1, 2.97, 10.39], "O74": [4.14, 7.57, 0.55], "O75": [10.39, 9.83, 8.73], "O76": [0.83, 8.78, 0.91], "O77": [2.26, -0.05, 4.84], "O78": [2.14, 8.4, 9.92], "O79": [8.38, 5.52, 8.87], "O80": [8.55, 3.84, 3.77], "O81": [9.14, 2.3, 5.74], "O82": [1.06, 10.2, 3.36], "O83": [5.16, 8.28, 3.45], "O84": [6.88, 8.38, 0.8], "O85": [0.81, 4.68, 9.48], "O86": [9.29, 9.92, 2.24], "O87": [1.63, 1.9, 6.98], "O88": [1.64, 6.0, 0.91], "O89": [4.33, 1.43, 8.38], "O90": [7.76, 1.75, 1.97], "O91": [5.18, 1.71, 0.68], "O92": [10.57, 4.48, 2.12], "O93": [4.48, 10.43, 10.74], "O94": [1.75, 0.12, 1.15], "O95": [4.0, 10.35, 2.89], "O96": [7.82, 0.41, 10.65], "O97": [10.08, 7.26, 9.83], "O98": [0.55, 2.11, 4.11], "O99": [2.31, 11.07, 9.36], "O100": [10.04, 3.94, 7.63], "O101": [2.12, 4.47, 7.22], "O102": [8.93, 9.39, 10.57], "O103": [7.35, 3.9, 7.08], "O104": [2.63, 3.32, 0.68], "O105": [5.53, 1.03, 3.66], "O106": [4.38, 2.61, 5.63], "O107": [2.01, 6.57, 4.81], "O108": [2.95, 1.66, 2.95], "O109": [6.58, 10.49, 9.0], "O110": [6.56, 2.34, 9.05], "O111": [1.36, 9.09, 6.71], "Cd112": [6.52, 7.05, 4.59]}}, "gap_in_hse06_ev": 5.74, "gap_in_r2scan_ev": 4.64, "levels": [{"charges": "0/−1", "above_valence_edge_in_hse06_ev": 2.04, "below_conduction_edge_in_hse06_ev": 3.7, "above_valence_edge_in_r2scan_ev": 1.05, "notes_on_hse06": ["Here the spin changes on the atoms beside the Cd, and hardly on the Cd itself."]}, {"charges": "−1/−2", "above_valence_edge_in_hse06_ev": 1.7, "below_conduction_edge_in_hse06_ev": 4.04, "above_valence_edge_in_r2scan_ev": 0.9, "notes_on_hse06": ["Here the spin changes on the atoms beside the Cd, and hardly on the Cd itself."]}, {"charges": "0/−2", "above_valence_edge_in_hse06_ev": 1.87, "below_conduction_edge_in_hse06_ev": 3.87, "above_valence_edge_in_r2scan_ev": 0.98}], "vertical_levels": [{"from_charge": "−1", "to_charge": "0", "above_valence_edge_in_hse06_ev": 0.04, "below_conduction_edge_in_hse06_ev": 5.7}, {"from_charge": "−1", "to_charge": "−2", "above_valence_edge_in_hse06_ev": 3.55, "below_conduction_edge_in_hse06_ev": 2.19}, {"from_charge": "−2", "to_charge": "−1", "above_valence_edge_in_hse06_ev": 0.38, "below_conduction_edge_in_hse06_ev": 5.36}], "states_in_hse06": [{"charge": "0", "unpaired_electrons": 0, "carriers": "on or beside the defect", "lowest_of_the_charges_tried_at_fermi_levels": "below 1.87 eV", "formation_energy_in_r2scan_ev": 10.34, "bonds_of_the_added_Cd": "O at 2.18, O at 2.18, O at 2.19, O at 2.21, O at 2.23 Å", "new_bonds_between_anions": ["O67–O83 at 1.43 Å"], "other_minima": [{"uncorrected_energy_over_this_in_hse06_ev": 0.33, "unpaired_electrons": 0}, {"uncorrected_energy_over_this_in_hse06_ev": 1.11, "unpaired_electrons": 2, "carriers": "some trapped elsewhere in the film"}, {"uncorrected_energy_over_this_in_hse06_ev": 2.41, "unpaired_electrons": 0}], "unpaired_electrons_tried_in_either_method": [0, 2], "starts": {"HSE06": 4, "r²SCAN": 15}, "largest_force_ev_per_angstrom": 0.037, "relaxed_positions_of_atoms_that_moved_over_0.15_angstrom": {"Al1": [0.85, 9.94, 5.07], "Al3": [4.81, 9.78, 4.44], "Al8": [7.96, 9.94, 0.86], "Al21": [9.12, 8.7, 3.47], "Al24": [3.22, 7.35, 4.08], "O42": [9.65, 7.05, 2.97], "O43": [-0.64, 8.79, 4.98], "O47": [6.85, 5.59, 3.01], "O50": [6.39, 10.84, 1.36], "O53": [2.3, 7.61, 2.65], "O54": [5.86, 7.52, 6.79], "O60": [4.51, 6.31, 3.69], "O62": [3.77, 8.6, 5.16], "O67": [7.36, 8.59, 3.97], "O68": [5.75, 10.39, 5.76], "O70": [8.02, 6.02, 5.98], "O83": [6.13, 9.06, 3.39], "O95": [3.99, 10.1, 2.91], "O96": [7.94, 0.46, 10.55], "O106": [4.49, 2.49, 5.59], "O107": [1.86, 6.64, 4.84], "O111": [1.36, 8.98, 6.49], "Cd112": [6.36, 6.78, 4.8]}}, {"charge": "−1", "unpaired_electrons": 1, "carriers": "on or beside the defect", "formation_energy_in_r2scan_ev": 11.39, "correction_included_in_hse06_ev": 0.25, "bonds_of_the_added_Cd": "O at 2.21, O at 2.21, O at 2.24, O at 2.25, O at 2.29, O at 2.31 Å", "atoms_with_most_spin": [{"atom": "O67", "spin": 0.91, "from_the_added_atom_angstrom": 2.2, "bonds": "Al at 1.78, Cd at 2.24 Å"}], "other_minima": [{"uncorrected_energy_over_this_in_hse06_ev": 0.12, "unpaired_electrons": 1}, {"uncorrected_energy_over_this_in_hse06_ev": 0.55, "unpaired_electrons": 1}], "unpaired_electrons_tried_in_either_method": [1], "starts": {"HSE06": 3, "r²SCAN": 15}, "largest_force_ev_per_angstrom": 0.04, "relaxed_positions_of_atoms_that_moved_over_0.15_angstrom": {"O54": [5.85, 7.51, 6.77], "O60": [4.51, 5.87, 4.06], "O67": [7.7, 8.7, 4.07], "O70": [8.02, 6.02, 5.96], "Cd112": [6.47, 6.93, 4.68]}}, {"charge": "−2", "unpaired_electrons": 0, "lowest_of_the_charges_tried_at_fermi_levels": "above 1.87 eV", "formation_energy_in_r2scan_ev": 12.29, "correction_included_in_hse06_ev": 0.85, "bonds_of_the_added_Cd": "O at 2.12, O at 2.27, O at 2.27, O at 2.30, O at 2.35, O at 2.38 Å", "other_minima": [{"uncorrected_energy_over_this_in_hse06_ev": 0.4, "unpaired_electrons": 0}], "unpaired_electrons_tried_in_either_method": [0], "starts": {"HSE06": 2, "r²SCAN": 9}, "largest_force_ev_per_angstrom": 0.013, "relaxed_positions_of_atoms_that_moved_over_0.15_angstrom": {"Al3": [4.76, 9.91, 4.28], "Al5": [3.65, 2.87, 4.02], "Al13": [8.7, 1.54, 0.7], "Al14": [5.35, 4.96, 2.7], "Al16": [5.95, 0.96, 2.1], "Al21": [9.54, 8.56, 3.41], "Al24": [3.63, 7.41, 4.02], "Al27": [3.05, 8.53, 6.79], "Hf32": [9.0, 2.0, 3.68], "Hf34": [1.17, 2.69, 2.3], "Hf39": [1.43, 5.82, 3.1], "Hf41": [8.85, 5.74, 2.58], "O42": [10.46, 7.15, 2.84], "O43": [-0.55, 8.81, 5.03], "O46": [4.9, 4.79, 0.95], "O47": [6.94, 5.38, 2.86], "O50": [6.4, 10.66, 1.58], "O51": [8.52, 5.97, 0.72], "O53": [2.65, 7.57, 2.57], "O54": [5.87, 7.45, 6.74], "O59": [10.03, 1.71, 1.88], "O60": [4.55, 5.92, 3.88], "O61": [2.39, 4.0, 3.46], "O62": [3.64, 8.8, 5.15], "O63": [6.16, 6.65, 9.6], "O65": [4.93, 3.22, 2.83], "O67": [8.15, 7.57, 3.36], "O68": [5.89, 10.08, 5.68], "O70": [8.07, 6.0, 5.98], "O73": [8.97, 3.01, 10.46], "O80": [8.7, 3.95, 3.86], "O83": [5.31, 8.42, 3.37], "O88": [1.8, 5.97, 0.93], "O90": [7.54, 1.73, 2.08], "O92": [10.72, 4.53, 2.26], "O94": [1.62, 0.34, 1.2], "O95": [3.83, 10.25, 2.75], "O105": [5.38, 0.44, 3.67], "O107": [2.17, 6.63, 4.81]}}]}